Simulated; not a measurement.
{"formula": "TiV(PO4)3", "space_group": "R3c", "property": "relaxed structure and formation energy", "method": {"name": "r²SCAN", "program": "dft", "known_error": "On oxides and halides in our tests, it missed measured formation enthalpies by 0.07 eV per atom and volumes by 1% on average. Its competing phases and elements may have used one too. Put on one zero, their energies agreed within 0.13 meV per atom in nine of ten, but about one magnetic run in fifty ended in another state."}, "notes": ["A learned potential took the relaxation's first steps, and DFT finished it. No distortion of lower symmetry was looked for, except any that an order of spins or orbitals brings, so the crystal may be unstable against one.", "The hull is built from a list of measured and predicted phases of these elements, in the same method. Most of those were relaxed by a learned potential and then loosely by DFT, which in a few left the potential's cell as it was.", "In our tests the cohesive energies of 22 transition metals missed by 0.4 eV per atom on average, and a compound carries its elements' errors in proportion.", "A label such as O1 counts that element's sites, in the structure's order.", "Our list of phases has no other structure of this formula, so none was compared.", "The relaxed crystal is itself among the listed phases, one from the Materials Project.", "The gap in r²SCAN is typically 20 to 30% too narrow, by our tests."], "structure": {"cell": {"a": 8.473, "c": 21.513}, "sites": [["Ti", "6a", 0, 0, 0.0005], ["V", "6a", 0, 0, 0.2225], ["P", "18b", 0.0567, 0.3834, 0.2784], ["O", "18b", 0.0215, 0.1936, 0.5539], ["O", "18b", 0.0417, 0.1936, 0.2698], ["O", "18b", 0.1538, 0.4681, 0.6194], ["O", "18b", 0.1751, 0.4681, 0.3362]], "relaxed_in": "r²SCAN", "before_relaxation": {"source": "a calculated one from the Materials Project", "space_group": "R3c", "cell": {"a": 8.59, "c": 21.604}, "sites": [["Ti", "6a", 0, 0, 0], ["V", "6a", 0, 0, 0.2228], ["P", "18b", 0.0548, 0.3835, 0.2784], ["O", "18b", 0.0141, 0.1894, 0.5537], ["O", "18b", 0.0349, 0.1927, 0.2717], ["O", "18b", 0.1577, 0.4676, 0.6182], ["O", "18b", 0.1696, 0.4709, 0.337]]}}, "values": {"formation_energy_eV_per_atom": -2.551, "energy_above_hull_meV_per_atom": 34, "cohesive_energy_eV_per_atom": 5.7, "band_gap_eV": 1.64, "gap_is_direct": false, "least_direct_gap_eV": 1.66, "density_g_per_cm3": 2.86, "volume_Å3_per_atom": 13.11, "magnetic_order": "none", "dimensions_of_bonding": 3, "is_polar": true, "nearest_neighbours_Å": {"P–O": 1.51, "V–O": 1.81, "Ti–O": 1.91}, "neighbours": {"Ti": "6 O (3 at 1.91 and 3 at 1.93 Å) [TiO₆ octahedron]", "V": "6 O (3 at 1.81 and 3 at 1.92 Å) [VO₆ octahedron]", "P": "4 O at 1.51 to 1.56 Å", "O1 and O3": "1 P at 1.51 to 1.52 Å and 1 Ti at 1.91 to 1.93 Å (P–O–Ti 153 to 156°)", "O2 and O4": "1 P at 1.53 to 1.56 Å and 1 V at 1.81 to 1.92 Å (P–O–V 152 to 154°)"}, "lowest_mixture_of_other_formulas": [{"formula": "TiP2O7", "space_group": "P2_1/c", "share_of_atoms": 0.588, "formation_energy_eV_per_atom": -2.691, "structure_is_by_analogy": true}, {"formula": "VO(PO4)", "space_group": "P4/n", "share_of_atoms": 0.412, "formation_energy_eV_per_atom": -2.433, "structure_is_from": "the Materials Project"}], "energy_above_that_mixture_meV_per_atom": 34}, "notes_on_the_results": {"notes": ["Through its 6 O, Ti shares corners with 6 P. Through its 6 O, V shares corners with 6 P. Through its 4 O, P shares corners with 2 Ti and 2 V.", "The formation energy is relative to ω-Ti (lower in r²SCAN than its usual form), bcc V, black P (measured enthalpies usually start from red P or else from white P, which lies higher) and O₂ molecules.", "No moments survive from a start with parallel spins.", "The band gap is indirect, from Γ to the zone-boundary point k = (0, 0.5, 1). The least direct gap lies at Γ. Here k is in the reciprocal axes of the conventional cell."]}, "run_times": {"relaxation_and_ground_state": ["The learned potential PET-OMat, first guess at the structure, which DFT may not use (34 atoms): 13 s on 4 vCPUs (AMD EPYC).", "r²SCAN single point (34 atoms, 3×3×3 k-mesh, spin-polarised): 44 s on 4 vCPUs (AMD EPYC).", "r²SCAN single point (34 atoms, 108 k-points): 17 s on 16 vCPUs (AMD EPYC).", "r²SCAN relaxation (34 atoms, 3×3×3 k-mesh, 8 steps): 16 s on 16 vCPUs (AMD EPYC).", "r²SCAN single point with band energies, 2 runs (34 atoms, 3×3×3 k-mesh): 17 s (bands at 20 k-points) and 21 s (bands at 35 k-points) on 16 vCPUs (AMD EPYC).", "Together these used 23 vCPU-minutes."]}}